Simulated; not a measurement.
{"formula": "RhSbAs", "space_group": "P2_1/c", "property": "point defect", "of": {"defect": "Si on As's site"}, "method": {"name": "r²SCAN supercell at one k-point, searched from several starting structures in PBEsol, corrected for its size, and set against HSE06's band edges", "program": "VASP 6.6.1, with our DFT code for the band edges and the permittivity, and pydefect 0.10.1 for the correction", "known_error": "Twenty-four acceptors' levels were 0.26 eV from measured ones on average, and mostly too deep; formation energies were 0.5 eV off for Schottky and Frenkel pairs, nearly all in halides, and a like calculation of neutral oxygen vacancies was 0.8 eV off."}, "notes": ["Charges from +1 to −1 were calculated, in a supercell of 72 atoms whose images lie 11.7 Å apart. There, at one mean-value k-point, away from Γ, VASP relaxed eight defect structures with PBEsol, and then, with r²SCAN, the best at each charge that the defect held. A relaxation stops, often at its first step in the second functional, once it is predicted to gain under 4 meV more in the first or 8 meV in the second, and that gain is counted. One that runs out of steps may have up to 50 meV left. The size correction (after Kumagai and Oba) uses a static permittivity of 29 to 31 by axis, from our DFT code's perturbation theory with r²SCAN. That functional gives this crystal a direct gap of only 0.50 eV, so the permittivity is a rough one, from a coarse k-mesh that avoids the points of high symmetry.", "This method can miss carriers that trap themselves on low-spin Co in its oxides, so it may miss one on Rh here, and a shallow level may in truth be deep.", "Only the nearest neighbours are listed, so longer bonds may be left out."], "caution": "The crystal's structure or ground state is in some doubt; see the notes after the results.", "values": {"host_band_gap_eV": 0.59, "stable_charges": [0, -1], "transition_levels": [{"charges": "0/-1", "above_valence_band_eV": 0.01, "below_conduction_band_eV": 0.58, "kind": "shallow acceptor"}], "formation_energy_with_fermi_level_at_valence_band_top_eV": {"0": 1.0, "-1": 1.01}, "formation_energy_with_fermi_level_in_mid_gap_eV": 0.71, "growth_for_these_energies": {"favours_the_defect": "most", "chemical_potentials_from_elements_at_0_K_eV": {"Si": -0.39, "As": -0.23}, "in_equilibrium_with": ["solid RhAs₃ from the Materials Project", "solid RhSb₃ from the Materials Project", "solid RhSi from the Materials Project"]}}, "structure": {"cell": {"a": 6.384, "b": 6.352, "c": 6.433, "beta": 114.83}, "sites": [["Rh", "4e", 0.2152, 0.008, 0.2062], ["Sb", "4e", 0.3445, 0.6285, 0.134], ["As", "4e", 0.1524, 0.1368, 0.8252]], "relaxed_in": "r²SCAN", "starting_structure": "a calculated one from the Materials Project"}, "ground_state": {"method": "r²SCAN", "program": "our DFT code", "energy_above_hull_meV_per_atom": 0, "magnetic_order": "none"}, "notes_on_the_results": {"notes": ["Aligned by the mean electrostatic potential, HSE06's valence-band top lies 0.17 eV below r²SCAN's, and its conduction-band bottom level with r²SCAN's, whose gap is 0.42 eV with the supercell's settings. These values leave out spin–orbit coupling, which narrows the ground state's gap by 0.03 eV. Unless it is said below, a deep level stays put while those edges move, so its depth changes by that edge's shift.", "The level (0/−1) is shallow: no deeper state of its hole was found by a search that began in PBEsol, and a hydrogen-like model with a calculated band mass of 0.43 free-electron masses binds it by under 0.01 eV.", "At a charge of −1, it has 3 Rh at 2.42 Å and 1 Sb at 2.65 Å, where As had 3 Rh at 2.46 Å and 1 Sb at 2.67 Å.", "The remaining notes are on the crystal's structure and ground state.", "In r²SCAN, a gap as narrow as this crystal's is often half the real one, or less."]}, "run_times": {"this_property": ["Our DFT code, r²SCAN single point (12 atoms, 40 k-points): 6 s on 4 vCPUs (AMD EPYC 9R45).", "Our DFT code, HSE06 single point with band energies (12 atoms, 72 k-points, bands at 8 k-points): 3.7 min on 16 vCPUs (AMD EPYC).", "Our DFT code, r²SCAN single point with band energies (12 atoms, 90 k-points, bands at 4 k-points): 15 s on 4 vCPUs (AMD EPYC).", "Our DFT code, r²SCAN DFPT permittivity and Born charges with their ground state (12 atoms, 36 k-points): 2.7 min on 16 vCPUs (AMD EPYC).", "Our DFT code, r²SCAN DFPT Γ-point phonons with their ground state (12 atoms, 36 k-points): 12 min on 16 vCPUs (AMD EPYC).", "pydefect, finite-size charge corrections, 7 runs: 2 to 3 s each on 4 vCPUs (AMD EPYC), summing to 18 s.", "Its runs, timed or not, include those on the perfect crystal, and any on an element, but not those behind its hull of competing phases."]}}